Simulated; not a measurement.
{"formula": "NiTe", "space_group": "P6_3/mmc", "property": "optical response and colour of a metal", "method": {"name": "r²SCAN", "program": "dft", "known_error": "In our tests on 21 metals, its reflectance near 633 nm missed the measured one by 4 percentage points in the median, but by 19 to 28 in copper, TiN and AuAl₂, and in an earlier test by 38 in VN."}, "notes": ["The spectrum is that of independent particles, without local fields or spin–orbit coupling. The free electrons' damping isn't calculated, but taken as 0.1 eV. The transitions between bands are smeared by 0.1 eV, and their lifetimes, which would smooth peaks and dips, are left out.", "A reflectance is a flat surface's at normal incidence, and the colour is that of its mirror reflection in daylight. They and ε are means over polarisations. The film is free-standing and has that mean ε, and the sunlight is AM1.5G. The sphere is far smaller than the wavelength, and a value for a range is a mean over photon energy. The dip is the lowest clear local minimum from 390 to 750 nm, and its place is only rough.", "These are the figures of the magnetic order that is given, and can change much with that order. The plasma energy and colour can be far off if the moments are false.", "The lowest plasmon is taken as the first energy at which ε₁ rises through zero with an ε₂ under 2, or under 5 if that zero is sharp. The strongest peak of energy loss can lie far higher. Over 8 eV ε₁ often grazes zero, so the plasmon can be many eV wide, and another zero could have counted. Its energy hasn't been tested against measurement.", "The remaining notes are on the crystal's structure and ground state.", "A real form can lie above another if it is made at high pressure or temperature. DFT can also misrank two forms, as r²SCAN puts rutile above anatase, and hcp Co above bcc."], "caution": "The crystal's structure or ground state is in some doubt; see the notes after the results.", "structure": {"cell": {"a": 4.007, "c": 5.321}, "sites": [["Ni", "2a", 0, 0, 0], ["Te", "2c", "1/3", "2/3", 0.25]], "relaxed_in": "r²SCAN", "starting_structure": "a calculated one from the Materials Project"}, "values": {"unscreened_plasma_energy_of_free_electrons_eV": 4.81, "least_unscreened_plasma_energy_over_polarisations_eV": 4.72, "polarisation_of_plasmon_and_onset": "none, as they are those of the mean ε", "lowest_plasmon_eV": 19.42, "interband_onset_eV": null, "reflectance_percent": {"450 nm": 42, "550 nm": 56, "633 nm": 67, "650 nm": 68}, "permittivity_at_633_nm": {"ε1": -9.6, "ε2": 12}, "dip_in_reflectance": {"wavelength_nm": 410, "reflectance_percent": 32}, "interband_ε2": {"0.5 eV": 90, "0.75 eV": 72, "1 eV": 43, "1.25 eV": 27, "1.5 eV": 21, "2 eV": 11, "3 eV": 6.8, "5 eV": 8.5}, "plasmonic_quality_−ε1/ε2_at_633_nm": 0.78, "colour_CIELAB": {"L*": 80, "a*": 2, "b*": 16, "C*": 16}, "sunlight_absorbed_by_an_opaque_piece_percent": 35, "daylight_through_a_10_nm_film_percent": 38, "width_of_hyperbolic_range_eV": 0.0, "absorption_of_a_small_sphere_in_water_um2_per_um3": {"400 to 700 nm": 26, "700 to 1350 nm": 4.2}, "mean_interband_ε2_from_800_to_2500_nm": 48}, "ground_state": {"method": "r²SCAN", "program": "dft", "energy_above_hull_meV_per_atom": 46, "magnetic_order": "antiferromagnetic", "kind_of_order_is_decided_in_this_method": false}, "notes_on_the_results": {"notes": ["The free electrons' plasma energy is 4.81 eV (4.7 across c and 5.0 along c). The mean ε₁ first rises through zero at 2.89 eV, but with an ε₂ of 6.8 that is too damped to count as a plasmon. The lowest zero that is sharp, or has little loss, is the plasmon at 19.42 eV. By axis, the lowest plasmons are: none under 8 eV (a zero at 2.94 eV is too damped) across c and 5.59 eV (a zero at 2.78 eV is too damped) along c.", "Up to 8 eV, the mean ε₂ of the transitions between bands has a local peak of 12 at 3.9 eV. It is already over 1 at 0.3 eV, the lowest energy that is looked at, so no onset is given. A clear window, in which it stays under 1 just above the plasmon, is looked for only where the plasmon lies under 5 eV.", "At 633 nm, by axis, ε is −8.4 + 14i across c and −12 + 7.8i along c. Depending on the polarisation, it reflects 63% across c and 75% along c, a contrast of 13 points by the unrounded values.", "Between 0.5 and 5 eV, a small sphere of it in water absorbs with its most prominent peak at 2.80 eV, where its cross-section for each volume is 36 μm² per μm³ and ε is 0.25 + 5.6i for the polarisation that absorbs most. By 5 eV that cross-section has risen further, to 60. The sphere's plasmon needs ε₁ near −3.5 and a small ε₂.", "From 6.68 eV to 7.48 eV, ε₁ is negative for one polarisation and positive for another, and that is the widest of several such stretches. But to count as hyperbolic it has to be larger in size than ε₂ in both, and no such range is 0.05 eV wide. Within that stretch it comes nearest at 7.07 eV, where ε is 0.87 + 6.5i across c and −0.97 + 7.3i along c.", "The remaining notes are on the crystal's structure and ground state.", "Another structure of this formula, one built by analogy with a form of NiSe, in space group R3m, lies 42 meV per atom below the crystal.", "The magnetic order is undecided, since the lowest states are too close to rank with confidence. DFT often gives a metal weak moments that the real one lacks, so this one's may not be real."]}, "run_times": {"this_property": ["r²SCAN single point with independent-particle optics (4 atoms, 3,757 k-points, 33 empty bands, spin-polarised): 7.6 min on 16 vCPUs (AMD EPYC)."]}}